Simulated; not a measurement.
{"formula": "BiCoIrO6", "space_group": "P4_2nm", "property": "magnetic ground state among collinear orders", "method": {"name": "r²SCAN+U (U = 2.3 eV on Co)", "program": "dft", "known_error": "On oxides and halides with a U in our tests, it told rightly whether a magnet has a net moment or is an antiferromagnet in 158 of 184, missed measured ordered moments by 0.3 μB on average, and gave an order to 10 of 11 that really have none. Its competing phases and elements may have used one too. Put on one zero, their energies agreed within 0.13 meV per atom in nine of ten, but about one magnetic run in fifty ended in another state."}, "notes": ["The moments are spins alone, and a site's is that within a sphere whose radius is about 0.4 of its atom's shortest bond. That holds only a third to three quarters of a 4d or 5d ion's spin.", "A label such as O1 counts that element's sites, in the structure's order.", "The values with spin–orbit coupling rest on a further run, with no atom moved and the spins started along c. All the others leave it out.", "The magnetic orders were compared without spin–orbit coupling, which is strong on Ir, and can change which is lowest."], "caution": "Some of these results are doubtful; see the notes after them.", "structure": {"cell": {"a": 4.684, "c": 9.66}, "sites": [["Bi", "2a", 0, 0, 0], ["Co", "2a", 0, 0, 0.3309], ["Ir", "2a", 0, 0, 0.6679], ["O", "4c", 0.1796, 0.1796, 0.5051], ["O", "4c", 0.1938, 0.1938, 0.8187], ["O", "4c", 0.2091, 0.2091, 0.1714]], "relaxed_in": "r²SCAN+U (U = 2.3 eV on Co)", "starting_structure": "a calculated one from the Alexandria database"}, "values": {"magnetic_order": "antiferromagnetic", "kind_of_order_is_decided_in_this_method": true, "net_moment_μB_per_formula_unit": 0.0, "site_moments_μB": {"Co": [2.55, -2.55], "Ir": [0.73, -0.73], "O1": [0.07, -0.07], "O2": [0.12, -0.12], "O3": [0.1, -0.1]}, "with_spin_orbit": {"sizes_of_spin_moments_μB": {"Co": 2.55, "Ir": 0.66}}, "without_it_on_the_same_k_points": {"sizes_of_spin_moments_μB": {"Co": 2.55, "Ir": 0.73}}, "list_of_orders": [{"order": "the ground state's order (spins opposed in none of the Co–Ir pairs at 3.25 Å, half at 3.68 Å, all of the Co–Co pairs at 4.70 Å and all of the Co–Ir pairs at 6.40 Å)", "energy_meV_per_magnetic_atom": -45}, {"order": "spins opposed in none of the Co–Ir pairs at 3.25 Å, half at 3.68 Å, half of the Co–Co pairs at 4.70 Å and all of the Co–Ir pairs at 6.40 Å", "energy_meV_per_magnetic_atom": -35}, {"order": "spins opposed in none of the Co–Ir pairs at 3.25 Å, all at 3.68 Å, none of the Co–Co pairs at 4.70 Å and none of the Co–Ir pairs at 6.40 Å", "energy_meV_per_magnetic_atom": -34}, {"order": "spins opposed in all of the Co–Ir pairs at 3.25 Å, half at 3.68 Å, all of the Co–Co pairs at 4.70 Å and none of the Co–Ir pairs at 6.40 Å", "energy_meV_per_magnetic_atom": -30}, {"order": "Co opposed to Ir (spins opposed in all of the Co–Ir pairs at 3.25 Å, all at 3.68 Å, none of the Co–Co pairs at 4.70 Å and all of the Co–Ir pairs at 6.40 Å)", "energy_meV_per_magnetic_atom": -29}, {"order": "parallel spins", "energy_meV_per_magnetic_atom": 0}]}, "ground_state": {"method": "r²SCAN+U", "program": "dft", "energy_above_hull_meV_per_atom": 23}, "notes_on_the_results": {"notes": ["By their coarse meshes of k-points, the list's energies can be several meV off.", "Spins are parallel out to 3.25 Å, and opposed in half of the Co–Ir pairs at 3.67 Å and in all of the Co–Co pairs at 4.68 Å.", "This is the lowest state found from 16 collinear starts. The list's distances and energies, per Co or Ir atom, are from rougher runs with fewer k-points, on the structure relaxed from parallel spins. With the two compared states relaxed and with the full k-points, this state lies 48 meV per Co or Ir atom below parallel spins. The list leaves out further states, from −38 up.", "The electrons with a U may settle in several states, and this is the lowest that a search found in this cell.", "The ground state's band edges weren't searched for again with spin–orbit coupling, so its gap with that may be too wide.", "The crystal has moments on Ir, which has no U, and in our tests on such compounds so narrow a gap in r²SCAN+U was typically a seventh of HSE06's."]}}